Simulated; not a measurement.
{"formula": "YNi2Cu3", "space_group": "P6/mmm", "property": "optical response and colour of a metal", "method": {"name": "r²SCAN", "program": "dft", "known_error": "In our tests on 21 metals, its reflectance near 633 nm missed the measured one by 4 percentage points in the median, but by 19 to 28 in copper, TiN and AuAl₂, and in an earlier test by 38 in VN."}, "notes": ["The spectrum is that of independent particles, without local fields or spin–orbit coupling. The free electrons' damping isn't calculated, but taken as 0.1 eV. The transitions between bands are smeared by 0.1 eV, and their lifetimes, which would smooth peaks and dips, are left out.", "A reflectance is a flat surface's at normal incidence, and the colour is that of its mirror reflection in daylight. They and ε are means over polarisations. The film is free-standing and has that mean ε, and the sunlight is AM1.5G. The sphere is far smaller than the wavelength, and a value for a range is a mean over photon energy.", "r²SCAN puts the filled d bands of Cu too high, so any transitions from them begin too low, in a true metal by some tenths of an eV.", "The lowest plasmon is taken as the first energy at which ε₁ rises through zero with an ε₂ under 2, or under 5 if that zero is sharp. The strongest peak of energy loss can lie far higher."], "structure": {"cell": {"a": 4.898, "c": 4.008}, "sites": [["Y", "1a", 0, 0, 0], ["Ni", "2c", "1/3", "2/3", 0], ["Cu", "3g", 0.5, 0, 0.5]], "relaxed_in": "r²SCAN", "starting_structure": "a calculated one from the Open Quantum Materials Database"}, "values": {"unscreened_plasma_energy_of_free_electrons_eV": 4.22, "least_unscreened_plasma_energy_over_polarisations_eV": 4.05, "polarisation_of_plasmon_and_onset": "along c", "lowest_plasmon_eV": 6.97, "interband_onset_eV": null, "reflectance_percent": {"450 nm": 60, "550 nm": 60, "633 nm": 57, "650 nm": 58}, "permittivity_at_633_nm": {"ε1": -4.0, "ε2": 17}, "interband_ε2": {"0.5 eV": 169, "0.75 eV": 59, "1 eV": 31, "1.25 eV": 27, "1.5 eV": 20, "2 eV": 17, "3 eV": 9.9, "5 eV": 5.6}, "plasmonic_quality_−ε1/ε2_at_633_nm": 0.23, "colour_CIELAB": {"L*": 81, "a*": -2, "b*": 0, "C*": 2}, "sunlight_absorbed_by_an_opaque_piece_percent": 33, "daylight_through_a_10_nm_film_percent": 24, "width_of_hyperbolic_range_eV": 0.0, "absorption_of_a_small_sphere_in_water_um2_per_um3": {"400 to 700 nm": 18, "700 to 1350 nm": 4.9}, "mean_interband_ε2_from_800_to_2500_nm": 50}, "ground_state": {"method": "r²SCAN", "program": "dft", "energy_above_hull_meV_per_atom": 0, "magnetic_order": "none"}, "notes_on_the_results": {"notes": ["The free electrons' plasma energy is 4.22 eV (4.1 across c and 4.5 along c). The plasmon is given for light polarised along c, where the crystal conducts best. With the transitions between bands, the lowest plasmon lies at 6.97 eV, where that polarisation's ε₁ rises through zero and ε₂, with the free electrons' part, is 1.9. By axis, the lowest plasmons are: none under 8 eV across c and 6.97 eV along c.", "For light polarised along c, the ε₂ of the transitions between bands is already over 1 at 0.3 eV, the lowest energy that is looked at, so no onset is given. A clear window, in which it stays under 1 just above the plasmon, is looked for only where the plasmon lies under 5 eV.", "At 633 nm, depending on the polarisation, it reflects 55% across c and 60% along c, a contrast of 5 points.", "The absorption of a small sphere of it in water has no strong, clear peak between 0.5 and 5 eV, but rises to 87 μm² per μm³ by 5 eV. The sphere's plasmon needs ε₁ near −3.5 and a small ε₂.", "From 6.98 eV to 8 eV, the highest that is looked at, ε₁ is negative for one polarisation and positive for another. But to count as hyperbolic it has to be larger in size than ε₂ in both, and no such range is 0.05 eV wide. Within that stretch it comes nearest at 7.56 eV, where ε is −0.91 + 2.4i across c and 0.81 + 2.3i along c."]}, "run_times": {"this_property": ["r²SCAN single point with independent-particle optics (6 atoms, 891 k-points, 42 empty bands): 20 min on 4 vCPUs (AMD EPYC)."]}}